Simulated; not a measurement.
{"formula": "CuPt2F12", "space_group": "P-1", "property": "relaxed structure and formation energy", "method": {"name": "r²SCAN+rVV10", "program": "our DFT code", "known_error": "On layered crystals in our tests, it missed measured formation enthalpies by 0.08 eV per atom and volumes by 1.9% on average; but in 131 F-rich crystals, r²SCAN+rVV10, mostly without a U, made every volume smaller than the measured one, by 6% on average. Its competing phases and elements may have used any of our builds. Put on one zero, their energies agreed within 0.13 meV per atom in nine of ten, but about one magnetic run in fifty ended in another state."}, "notes": ["A learned potential took the relaxation's first steps, and DFT finished it. No distortion of lower symmetry was looked for, except any that an order of spins or orbitals brings, so the crystal may be unstable against one.", "The values with spin–orbit coupling rest on a further run, with no atom moved and the spins started along c. All the others leave it out. In our tests on six compounds, our DFT code and VASP differed by 0.01 eV per atom on average in the coupling's effect on the formation energy.", "The hull is built from a list of measured and predicted phases of these elements, in the same method. Most of those were relaxed by a learned potential and then loosely by DFT, which in a few left the potential's cell as it was.", "In our tests the cohesive energies of 22 transition metals missed by 0.4 eV per atom on average, and a compound carries its elements' errors in proportion.", "The states at the Fermi level are averaged over about 0.1 eV.", "A label such as F1 counts that element's sites, in the structure's order.", "The formation energy is relative to fcc Cu, fcc Pt and F₂ molecules.", "Our list of phases has no other structure of this formula, so none was compared.", "Without a U, r²SCAN+rVV10 can turn an insulating oxide or halide with moments into a metal.", "r²SCAN+rVV10 can give a metal moments that are too large, or that the real one lacks, and can choose the wrong order."], "values": {"formation_energy_eV_per_atom": -1.489, "energy_above_hull_meV_per_atom": 0, "cohesive_energy_eV_per_atom": 3.29, "band_gap_eV": 0.0, "states_at_fermi_level_per_eV_per_atom": 0.55, "unenhanced_sommerfeld_coefficient_mJ_per_K2_per_mol_of_atoms": 1.3, "density_g_per_cm3": 6.32, "volume_Å3_per_atom": 11.95, "magnetic_order": "ferromagnetic", "kind_of_order_is_decided_in_this_method": true, "net_moment_μB_per_formula_unit": 3.0, "formation_energy_with_spin_orbit_eV_per_atom": -1.52, "band_gap_with_spin_orbit_eV": 0.0, "states_at_fermi_level_with_spin_orbit_per_eV_per_atom": 0.53, "dimensions_of_bonding": 2, "is_polar": false, "nearest_neighbours_Å": {"Pt–F": 1.86, "Cu–F": 1.92}, "neighbours": {"Cu": "6 F (2 at 1.92, 2 at 1.94 and 2 at 1.97 Å) [CuF₆ octahedron]", "Pt": "6 F at 1.86 to 1.98 Å [PtF₆ octahedron]", "F1, F4 and F6": "1 Pt at 1.86 Å", "F2, F3 and F5": "1 Cu at 1.92 to 1.97 Å and 1 Pt at 1.96 to 1.98 Å (Cu–F–Pt 132 to 133°)"}, "shortest_distances_of_other_pairs_Å": {"Cu–Pt": 3.57}, "lowest_mixture_of_other_formulas": [{"formula": "CuPtF6", "space_group": "P-1", "share_of_atoms": 0.533, "formation_energy_eV_per_atom": -1.676, "structure_is_from": "the Materials Project"}, {"formula": "PtF6", "space_group": "Pnma", "share_of_atoms": 0.467, "formation_energy_eV_per_atom": -1.25, "structure_is_from": "the Materials Project"}], "energy_above_that_mixture_meV_per_atom": -12}, "structure": {"cell": {"a": 4.842, "b": 5.283, "c": 8.258, "alpha": 73.67, "beta": 89.55, "gamma": 63.22}, "sites": [["Cu", "1a", 0, 0, 0], ["Pt", "2i", 0.2518, 0.5052, 0.7479], ["F", "2i", 0.0394, 0.2511, 0.4465], ["F", "2i", 0.0355, 0.2492, 0.1231], ["F", "2i", 0.0439, 0.2502, 0.794], ["F", "2i", 0.4468, 0.7469, 0.7033], ["F", "2i", 0.4561, 0.7505, 0.0418], ["F", "2i", 0.4812, 0.7404, 0.3693]], "relaxed_in": "r²SCAN+rVV10", "before_relaxation": {"source": "a guess, made by putting other elements into another crystal's structure, and relaxing or resizing it with learned potentials", "space_group": "P-1", "cell": {"a": 4.894, "b": 5.328, "c": 8.462, "alpha": 74.75, "beta": 89.35, "gamma": 63.1}, "sites": [["Cu", "1a", 0, 0, 0], ["Pt", "2i", 0.26, 0.4972, 0.7515], ["F", "2i", 0.0217, 0.2668, 0.438], ["F", "2i", 0.0263, 0.256, 0.1235], ["F", "2i", 0.0523, 0.2507, 0.7956], ["F", "2i", 0.4549, 0.7347, 0.7084], ["F", "2i", 0.4576, 0.7496, 0.0453], ["F", "2i", 0.4756, 0.748, 0.365]]}}, "notes_on_the_results": {"notes": ["Through its 6 F, Cu shares corners with 6 Pt. Through its 6 F, Pt shares corners with 3 Cu.", "The strongest bonds, judged by their lengths, form layers, and the shortest contact between those is F–F at 2.75 Å."]}, "run_times": {"relaxation_and_ground_state": ["The learned potential PET-MAD, first guess at the structure, which DFT may not use (15 atoms): 17 s on 4 vCPUs (AMD EPYC).", "Our DFT code, r²SCAN+rVV10 single point, 18 runs: from 7 s (15 atoms, 168 k-points, light settings) to 58 s (30 atoms, 84 k-points, spin-polarised, light settings) on 16 vCPUs (AMD EPYC), summing to 7.5 min.", "Our DFT code, r²SCAN+rVV10 relaxation, 5 runs (spin-polarised): from 34 s (15 atoms, 540 k-points, 2 steps) to 73 s (30 atoms, 300 k-points, 2 steps) on 16 vCPUs (AMD EPYC), summing to 5.1 min.", "Our DFT code, r²SCAN+rVV10 single point, 3 runs (30 atoms, 84 k-points, spin-polarised, light settings): 56 to 74 s each on 16 vCPUs (AMD EPYC), summing to 3.3 min.", "Our DFT code, r²SCAN+rVV10 single point with band energies, 4 runs (15 atoms, 600 k-points, spin-polarised): from 55 s (bands at 15 k-points) to 66 s (bands at 329 k-points) on 16 vCPUs (AMD EPYC), summing to 4.0 min.", "Our DFT code, r²SCAN+rVV10 single point with density of states (15 atoms, 108 k-points, 864-point k-mesh for the density of states, spin-polarised): 30 s on 16 vCPUs (AMD EPYC).", "Our DFT code, r²SCAN+rVV10+SOC single point with density of states (15 atoms, 108 k-points, 864-point k-mesh for the density of states): 5.6 min on 16 vCPUs (AMD EPYC).", "Together these used 7.0 vCPU-hours."]}}